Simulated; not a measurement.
{"formula": "NaLi2NpBr8", "space_group": "P-1", "property": "altermagnetism and spin splitting", "method": {"name": "r²SCAN+U (U = 1 eV on Np)", "program": "dft", "known_error": "Its classing of a given order agreed with a second analysis for all 137 antiferromagnets in our tests, so it is as sure as the calculated order and structure."}, "notes": ["In the calculated order, spins are opposed in all of the Np–Np pairs at 6.69 Å and in none at 6.99 Å. The real crystal's pattern can be another.", "The values leave out spin–orbit coupling.", "The remaining notes are on the crystal's structure and ground state.", "The moments on neptunium are the spins alone, without the orbital moment, which opposes the spin and is usually as large or larger. The real moments on neptunium, and their order, may be quite different, or they may vanish.", "r²SCAN+U can choose the wrong magnetic order, or give one to a crystal that really has none."], "structure": {"cell": {"a": 6.687, "b": 6.99, "c": 8.594, "alpha": 74.37, "beta": 92.62, "gamma": 79.01}, "sites": [["Na", "1a", 0, 0, 0], ["Li", "2i", 0.4516, 0.3615, 0.1607], ["Np", "1b", 0, 0, 0.5], ["Br", "2i", 0.0999, 0.2524, 0.2189], ["Br", "2i", 0.1473, 0.2148, 0.6751], ["Br", "2i", 0.3677, 0.7458, 0.5414], ["Br", "2i", 0.4016, 0.7364, 0.072]], "relaxed_in": "r²SCAN+U (U = 1 eV on Np)", "starting_structure": "a calculated one from the Alexandria database"}, "values": {"is_altermagnet": false, "largest_spin_moment_within_a_sphere_μB": 2.59}, "ground_state": {"method": "r²SCAN+U", "program": "dft", "energy_above_hull_meV_per_atom": 105, "magnetic_order": "antiferromagnetic"}, "notes_on_the_results": {"notes": ["It isn't an altermagnet, since a translation takes one spin's atoms to the other's, which makes the two spins' bands the same at every k-point. None of the orders that were searched is one."]}}